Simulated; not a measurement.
{"formula": "Nb3W2Mo", "space_group": "Imma", "property": "plasma frequency and Fermi velocity", "method": {"name": "r²SCAN", "program": "The DFT code and BoltzTraP2 26.3.1", "known_error": "In our tests on 28 metals, its plasma frequencies missed the measured ones by 13% in the median and were mostly too high, most of all in the magnets Fe and FeSn, at 1.7 and 2.6 times the measured."}, "notes": ["BoltzTraP2 interpolated the bands from 3306 irreducible k-points. The sums over the Fermi surface are at 300 K, without spin–orbit coupling. The plasma frequency is Drude's, unscreened. All electrons are taken to have one mean free path λ, which isn't calculated. Correlations that make electrons heavier are left out."], "structure": {"cell": {"a": 4.56, "b": 6.448, "c": 13.679}, "sites": [["Nb", "4a", 0, 0, 0], ["Nb", "8h", 0, 0.0012, 0.333], ["W", "4e", 0, 0.25, 0.501], ["W", "4e", 0, 0.25, 0.8331], ["Mo", "4e", 0, 0.25, 0.166]], "relaxed_in": "r²SCAN", "starting_structure": "a calculated one from the Alexandria database"}, "values": {"plasma_frequency_eV": 7.59, "rms_fermi_velocity_1e5_m_per_s": 8.32, "resistivity_times_mean_free_path_1e-16_ohm_m2": 7.41, "lowest_plasma_frequency_eV": 6.98, "highest_plasma_frequency_eV": 8.08, "resistivity_times_mean_free_path_along_best_axis_1e-16_ohm_m2": 6.58, "resistivity_times_mean_free_path_along_worst_axis_1e-16_ohm_m2": 8.64}, "ground_state": {"method": "r²SCAN", "program": "dft", "energy_above_hull_meV_per_atom": 17, "magnetic_order": "none"}, "notes_on_the_results": {"notes": ["The plasma frequency is 8.08 eV along b, 7.67 along c and 6.98 along a, with a root mean square of 7.59. On their own k-mesh, these sums have 0.53 states per eV and atom at the Fermi level.", "The resistivity times λ is 6.58 × 10⁻¹⁶ Ω m² along b, 7.30 along c and 8.64 along a, with a harmonic mean of 7.41."]}, "run_times": {"this_property": ["r²SCAN single point with band energies, 12 runs (12 atoms, 240 k-points): from 8 s (bands at 77 k-points) to 59 s (bands at 589 k-points) on 16 vCPUs, summing to 5.5 min.", "BoltzTraP2, band interpolation and Boltzmann transport, 4 runs (12 atoms): from 10 s (13 bands, 77 irreducible k-points) to 22 s (14 bands, 1,178 irreducible k-points) on 4 vCPUs (Intel Xeon), summing to 67 s.", "BoltzTraP2, band interpolation and Boltzmann transport (12 atoms, 14 bands, 3,306 irreducible k-points): 66 s on 32 vCPUs (AMD EPYC).", "Together these used 2.1 vCPU-hours."]}}